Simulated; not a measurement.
{"formula": "NbBi2", "space_group": "I4/mcm", "property": "Bader charges", "method": {"name": "r²SCAN+rVV10, with Bader's analysis of the density", "program": "our DFT code", "known_error": "In our tests on over 100 crystals, our DFT code's and VASP's mean charges of an element differed by 0.01 e in the median, and by about 0.3 e at most, in perchlorates, where our DFT code's match a calculation with all the electrons."}, "notes": ["A Bader charge is not an oxidation state: in a salt it's usually smaller, and in an alloy it also counts how the atoms share the space.", "Our own script averages the atoms' charges, and gives any maximum of the density on a bond between two like atoms of a non-metal or metalloid to those atoms.", "Electrons between the atoms, as in an electride, count as an atom's unless the density has a maximum there.", "The values leave out spin–orbit coupling."], "caution": "The crystal's structure or ground state is in some doubt; see the notes after the results.", "values": {"mean_charges_e": {"Nb": 0.69, "Bi": -0.35}, "mean_basin_volumes_Å3": {"Nb": 17.4, "Bi": 27.8}}, "structure": {"cell": {"a": 7.016, "c": 5.936}, "sites": [["Nb", "4a", 0, 0, 0.25], ["Bi", "8h", 0.1557, 0.6557, 0]], "relaxed_in": "r²SCAN+rVV10", "starting_structure": "a calculated one from the Alexandria database"}, "ground_state": {"method": "r²SCAN+rVV10", "program": "our DFT code", "energy_above_hull_meV_per_atom": 88, "magnetic_order": "none"}, "notes_on_the_results": {"notes": ["The remaining notes are on the crystal's structure and ground state.", "Another structure of this formula, one built by analogy with a form of NbSb₂, in space group C2/m, lies 44 meV per atom below the crystal."]}, "run_times": {"this_property": ["Our DFT code, r²SCAN+rVV10 single point with Bader charges (6 atoms, 9×9×9 k-mesh): 40 s on 4 vCPUs (Intel Xeon)."]}}